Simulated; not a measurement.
{"formula": "YNiNpO6", "space_group": "P-31c", "property": "refractive index and optical absorption", "method": {"name": "r²SCAN+U by independent particles, moved to HSE06's gap, without excitons, local fields, phonons or spin–orbit coupling", "program": "dft", "known_error": "We have no test on magnets, and in our tests on 54 other crystals with direct gaps over 1.2 eV, it missed the refractive index measured below the gap by 3% on average."}, "notes": ["Spin–orbit coupling, which is left out, narrows the band gap by an estimated 0.20 eV, and may move the onsets by as much.", "The onsets share the error of HSE06's gap. In our tests on 44 magnetic insulators of 3d metals, HSE06 missed the measured gap, mostly an edge of absorption, by 0.7 eV on average, and was usually too wide.", "The remaining notes are on the crystal's structure and ground state.", "In our tests on oxides of divalent Mn or Ni, the gap in r²SCAN with a U was mostly too narrow, by up to 1.8 eV.", "With spin–orbit coupling a gap in r²SCAN+U is usually too narrow, so it needn't be nearer the real one than the gap without.", "r²SCAN+U can choose the wrong magnetic order, or give one to a crystal that really has none."], "caution": "Some of these results are doubtful; see the notes after them.", "structure": {"cell": {"a": 5.242, "c": 9.915}, "sites": [["Y", "2b", 0, 0, 0], ["Ni", "2c", "1/3", "2/3", 0.25], ["Np", "2d", "2/3", "1/3", 0.25], ["O", "12i", 0.0073, 0.3533, 0.6374]], "relaxed_in": "r²SCAN+U (U = 2.4 eV on Ni)", "starting_structure": "a calculated one from the Alexandria database"}, "values": {"refractive_index_at_long_wavelengths": 2.2, "electronic_permittivity": 4.86, "refractive_index_at_589_nm": 2.32, "refractive_index_at_589_nm_by_polarisation": {"across c": 2.37, "along c": 2.21}, "birefringence_at_long_wavelengths": 0.123, "birefringence_at_589_nm": 0.152, "abbe_number": null, "onset_of_direct_absorption_at_1_per_μm_eV": 2.56, "onset_above_band_gap_eV": 0.05, "onset_of_direct_absorption_at_10_per_μm_eV": 3.42, "direct_absorption_at_589_nm_per_μm": 0, "efficiency_of_an_ideal_solar_cell_0.5_μm_thick_by_direct_absorption_percent": 6.6}, "ground_state": {"method": "r²SCAN+U", "program": "dft", "energy_above_hull_meV_per_atom": 32, "magnetic_order": "antiferromagnetic", "kind_of_order_is_decided_in_this_method": false}, "notes_on_the_results": {"notes": ["Every transition is moved up by 1.62 eV, which makes the least direct gap 2.54 eV, as in HSE06. The band gap in HSE06 is 2.52 eV, and without phonons nothing is absorbed between the two.", "The transition across r²SCAN+U's least direct gap, at M, is forbidden or nearly so: its Kane energy 2|p|²/m is under 0.01 eV. No transition at that point up to 3.0 eV higher has a mean Kane energy of 1 eV.", "The polarisations' onsets lie close together: their spread, from where one reaches 1 per μm to where all do, is 0.02 eV.", "Up to 10 eV, the mean ε₂, smoothed by 0.1 eV, has 6 peaks, of which the lowest in energy and the most prominent are 3.5 at 3.7 eV, 4.3 at 4.3 eV, 5.1 at 6.9 eV and 5.2 at 8.8 eV.", "The mean index rises by 0.1373 from 656 to 486 nm, for an Abbe number of 9.6, which doesn't count, since the crystal absorbs at or near those wavelengths.", "Sunlight (AM1.5G) offers 6.0 mA/cm² above the band gap of 2.52 eV, of which a film 500 nm thick on a mirror, with no reflection at its front, absorbs 3.3. With only the radiative loss of a perfect absorber with that gap, a film's efficiency would be 6.6%. That is as uncertain as the absorption near the edge.", "The shift exceeds the gap that it corrects, so the strength of the absorption near the edge is uncertain. Where that absorption is strong, the index is uncertain too, even at long wavelengths. In a magnet one shift for all transitions is crude, and those within an ion's own shell, which colour many such crystals, are missing. If p, d or f levels of Np form a band edge, spin–orbit coupling mixes them, which can brighten a weak or forbidden transition, though not one that parity forbids. r²SCAN+U misplaces the f levels of Np, so the transitions from or to them are unreliable.", "The remaining notes are on the crystal's structure and ground state.", "The magnetic order is undecided, since the lowest states are too close to rank with confidence.", "The gap depends on the order: in r²SCAN+U and on the same k-points, another state, with a net moment of 2.0 μB per formula unit, has a gap that is 0.07 eV narrower."]}, "run_times": {"this_property": ["HSE06 single point with band energies (18 atoms, 48 k-points, bands at 2 k-points, spin-polarised): 2.9 min on 16 vCPUs (Intel Xeon).", "r²SCAN+U single point with independent-particle optics, 2 runs (18 atoms, 196 k-points, spin-polarised): 28 s (1 k-point for the optics, 68 empty bands) and 16 min (96 empty bands, k·p interpolation between the k-points) on 16 vCPUs.", "Together these used 5.1 vCPU-hours."]}}